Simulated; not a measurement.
{"series": "Exchange of hydroxide, oxide or water for C₆H₆O₂, to give Mo(VI) with n × catecholate, at a net charge of −1", "what_changes": "the number of ligands, n", "about": "These values are gathered from the members' own records, and the series may have further members that aren't given here. A pair of members is compared in the methods that have both. The methods disagree on it if two put it in opposite orders, each by more than any stated margin, and it's otherwise too close to tell if one is within that margin. Signs are counted likewise. A percentage is null where the mean size is within the margin. Agreement between methods doesn't show that they're right.", "quantities": [{"quantity": "log₁₀ K of exchange, with 12 outer waters", "methods_and_checks": ["Single points in def2-TZVPD and SMD water, with any CCSD(T) in a local approximation (DLPNO) and near its basis limit, on B3LYP-D4's structures and vibrations of the lowest forms that a learned potential proposed, at 25 °C. Any CCSD(T) has ωB97M-V's outer waters. All methods share their arrangements, which scatter by about 6 kJ/mol a solute, so small differences between members may be chance. We found too few measured constants of this sort to check it. As a rough guide, this is the check of our binding constants. Against 553 binding constants that were measured, or follow from measured constants, ωB97M-V's values with 12 outer waters were 2.5 powers of ten off on average (50% of their mean size), with a mean error of +1.8.", {"for": ["n = 1"], "about": "The local approximation can err more for a metal's oxo ions than for other species. On seven such reactions it was within 0.04 eV of canonical CCSD(T) for four, and off by 1.0, 2.2 and 2.3 powers of ten for the rest, the last being for HMnO₄'s pKa with no outer waters, which it puts at −2.0 against the canonical −4.3 (about 50% off)."}], "members": [{"member": "n = 1", "note": "[MoO₃(OH)]⁻ + C₆H₆O₂ ⇌ [MoO₂(C₆H₄O₂)(OH)(H₂O)]⁻.", "ωB97M-V": 0.1, "PBE0-D3(BJ)": -2.0, "r²SCAN-D4": -0.3, "CCSD(T)": 0.9}, {"member": "n = 2", "note": "[MoO₂(C₆H₄O₂)(OH)(H₂O)]⁻ + C₆H₆O₂ ⇌ [MoO₂(C₆H₄O₂)(C₆H₅O₂)(H₂O)]⁻ + H₂O.", "ωB97M-V": 2.0, "PBE0-D3(BJ)": 3.3, "r²SCAN-D4": 3.1}], "agreement": {"margin": 0.5, "all methods": {"on_each_member's_sign": {"agree": 1, "disagree": 1}, "on_each_pair's_order": {"agree": 1, "disagree": 0}}, "PBE0-D3(BJ) against ωB97M-V": {"on_each_member's_sign": {"agree": 1, "disagree": 0, "too_close_to_tell": 1}, "on_each_pair's_order": {"agree": 1, "disagree": 0}, "mean_difference": -0.4, "mean_absolute_difference_as_percent_of_the_mean_size": 161.9, "mean_absolute_difference_in_changes_between_members_as_percent_of_their_mean_size": 178.9}, "r²SCAN-D4 against ωB97M-V": {"on_each_member's_sign": {"agree": 1, "disagree": 0, "too_close_to_tell": 1}, "on_each_pair's_order": {"agree": 1, "disagree": 0}, "mean_difference": 0.35, "mean_absolute_difference_as_percent_of_the_mean_size": 71.4, "mean_absolute_difference_in_changes_between_members_as_percent_of_their_mean_size": 78.9}}}, {"quantity": "log₁₀ K of exchange, with no outer waters", "methods_and_checks": ["Single points in def2-TZVPD and SMD water, with any CCSD(T) in a local approximation (DLPNO) and near its basis limit, on B3LYP-D4's structures and vibrations of the lowest forms that a learned potential proposed, at 25 °C. Each species' form was chosen by ωB97M-V, allowing for outer waters, and so needn't be its lowest without them, or in another method. We found too few measured constants of this sort to check it. As a rough guide, this is the check of our binding constants. Against 553 binding constants that were measured, or follow from measured constants, ωB97M-V's values with no outer waters were 9.3 powers of ten off on average (185% of their mean size), with a mean error of +9.3.", {"for": ["n = 1"], "about": "The local approximation can err more for a metal's oxo ions than for other species. On seven such reactions it was within 0.04 eV of canonical CCSD(T) for four, and off by 1.0, 2.2 and 2.3 powers of ten for the rest, the last being for HMnO₄'s pKa with no outer waters, which it puts at −2.0 against the canonical −4.3 (about 50% off)."}], "members": [{"member": "n = 1", "note": "[MoO₃(OH)]⁻ + C₆H₆O₂ ⇌ [MoO₂(C₆H₄O₂)(OH)(H₂O)]⁻.", "ωB97M-V": -0.4, "PBE0-D3(BJ)": -1.0, "r²SCAN-D4": 1.6, "LC-ωPBE-D3(BJ)": -0.8, "CCSD(T)": 0.3}, {"member": "n = 2", "note": "[MoO₂(C₆H₄O₂)(OH)(H₂O)]⁻ + C₆H₆O₂ ⇌ [MoO₂(C₆H₄O₂)(C₆H₅O₂)(H₂O)]⁻ + H₂O.", "ωB97M-V": -0.1, "PBE0-D3(BJ)": 0.8, "r²SCAN-D4": 0.7, "LC-ωPBE-D3(BJ)": 0.4}], "agreement": {"margin": 0.5, "all methods": {"on_each_member's_sign": {"agree": 0, "disagree": 1, "too_close_to_tell": 1}, "on_each_pair's_order": {"agree": 0, "disagree": 1}}, "PBE0-D3(BJ) against ωB97M-V": {"on_each_member's_sign": {"agree": 0, "disagree": 0, "too_close_to_tell": 2}, "on_each_pair's_order": {"agree": 0, "disagree": 0, "too_close_to_tell": 1}, "mean_difference": 0.15, "mean_absolute_difference_as_percent_of_the_mean_size": null, "mean_absolute_difference_in_changes_between_members_as_percent_of_their_mean_size": null}, "r²SCAN-D4 against ωB97M-V": {"on_each_member's_sign": {"agree": 0, "disagree": 0, "too_close_to_tell": 2}, "on_each_pair's_order": {"agree": 0, "disagree": 0, "too_close_to_tell": 1}, "mean_difference": 1.4, "mean_absolute_difference_as_percent_of_the_mean_size": null, "mean_absolute_difference_in_changes_between_members_as_percent_of_their_mean_size": null}, "LC-ωPBE-D3(BJ) against ωB97M-V": {"on_each_member's_sign": {"agree": 0, "disagree": 0, "too_close_to_tell": 2}, "on_each_pair's_order": {"agree": 0, "disagree": 0, "too_close_to_tell": 1}, "mean_difference": 0.05, "mean_absolute_difference_as_percent_of_the_mean_size": null, "mean_absolute_difference_in_changes_between_members_as_percent_of_their_mean_size": null}}}, {"quantity": "the product's shortest bond from the centre to that ligand, in Å", "methods_and_checks": ["B3LYP-D4 in C-PCM water, with no outer waters. Each species' form was chosen by ωB97M-V, allowing for outer waters, and so needn't be its lowest without them, or in another method."], "members": [{"member": "n = 1", "note": "In [MoO₂(C₆H₄O₂)(OH)(H₂O)]⁻.", "B3LYP-D4": 1.995}, {"member": "n = 2", "note": "In [MoO₂(C₆H₄O₂)(C₆H₅O₂)(H₂O)]⁻.", "B3LYP-D4": 1.926}]}]}